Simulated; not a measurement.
{"formula": "BaNi2Sn2O7", "space_group": "I4/mmm", "property": "band gap", "method": {"name": "HSE06, without phonons or spin–orbit coupling, but for the values that name the coupling", "program": "dft", "known_error": "In our tests on 44 magnetic insulators of 3d metals, HSE06 missed the measured gap, mostly an edge of absorption, by 0.7 eV on average, and was usually too wide."}, "notes": ["Whether the gap is direct is judged in the zone of the magnetic cell, which is twice as large as the crystal's primitive cell and folds its bands.", "Excitations within a partly filled d shell can absorb light far below this gap.", "That is with the moments along c, and is only an estimate, since a magnet's band edges may be other states in the two methods.", "The remaining notes are on the crystal's structure and ground state.", "r²SCAN+U can choose the wrong magnetic order, or give one to a crystal that really has none."], "values": {"band_gap_eV": 2.99, "gap_type": "indirect", "least_direct_gap_eV": 3.03, "band_gap_with_spin_orbit_eV": 2.99, "sizes_of_the_largest_moments_within_atomic_spheres_μB": {"Ni": 1.7}}, "structure": {"cell": {"a": 4.152, "c": 16.966}, "sites": [["Ba", "2a", 0, 0, 0], ["Ni", "4d", 0, 0.5, 0.25], ["Sn", "4e", 0, 0, 0.3809], ["O", "2b", 0, 0, 0.5], ["O", "4e", 0, 0, 0.2607], ["O", "8g", 0, 0.5, 0.1235]], "relaxed_in": "r²SCAN+U (U = 2.4 eV on Ni)", "starting_structure": "a calculated one from the Alexandria database"}, "ground_state": {"method": "r²SCAN+U", "program": "dft", "energy_above_hull_meV_per_atom": 49, "band_gap_eV": 2.06, "band_gap_with_spin_orbit_eV": 2.06, "magnetic_order": "antiferromagnetic"}, "notes_on_the_results": {"notes": ["Spin–orbit coupling doesn't change the gap in r²SCAN+U on this structure, and so is taken not to change HSE06's."]}, "run_times": {"this_property": ["HSE06 single point with band energies (24 atoms, 24 k-points, bands at 2 k-points, spin-polarised): 66 s on 16 vCPUs (AMD EPYC)."]}}